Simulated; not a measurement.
{"film": "TaN", "face": "ε-TaN(10-11)", "precursor": "TaCp(CO)4", "co_reactants": ["N2H4"], "abbreviations": {"CpH": "cyclopentadiene, C5H6", "Cp": "cyclopentadienyl, C5H5"}, "about": "A calculated cycle of thermal atomic layer deposition (ALD), in growth on one face of the film itself, so it says nothing of nucleation on another material. Its values are calculated, and use a measurement only where they say so. The precursor and the process may never have been tried, and volatility wasn't calculated. * marks an adsorbed species, (g) a gas and (s) a solid. Formulas show which atoms are joined, and no multiple bonds.", "caveat": "In rev-vdW-DF2's tests of this slab with Cl, CO and an adatom, a finer k-mesh than the energies' moved an energy of adsorption by up to 0.02 eV (0.7%), a wider cell (where the site was the same) by 0.006 eV (0.3%), and more held layers by 0.03 eV (1.1%), where the percentages are of those energies' mean size. Vibrations are taken on a rigid slab, so by the reduced mass the stretch of a bond to one of its N, other than H's, can be a quarter or more too low. The film is taken to be this form of the crystal, though it may grow in another, or be amorphous.", "series": ["Thermal ALD on ε-TaN(10-11) with N2H4, in which the metal's precursor changes", "Thermal ALD on ε-TaN(10-11) from TaCp(CO)4, in which the co-reactant changes", "Thermal ALD from TaCp(CO)4 and N2H4, in which the film or its face changes"], "conditions": "TaCp(CO)4 at 10 Pa for 2 s, then N2H4 at 100 Pa for 10 s, each followed by 5 s in vacuum.", "method": {"slab": "The slab was cut from the crystal at rev-vdW-DF2's lattice (a = 5.210, c = 2.913 Å), and is 9.2 Å thick, with its lowest 58% of atoms held and N outermost. In rev-vdW-DF2 it had the lowest surface energy of 12 endings with the film's own formula, of 4 low-index faces that aren't polar, each in its smallest cell.", "dft": "Plane-wave PAW DFT in our DFT code. Each adsorbed fragment and each step was calculated alone on a slab about 11 to 14 Å wide. Learned potentials proposed poses and paths, and rev-vdW-DF2 gave the structures and the adsorbates' harmonic vibrations. r²SCAN+rVV10, optB88-vdW and RPBE are single points on those. optB88-vdW is close kin to rev-vdW-DF2, so their agreement shows little. RPBE has no dispersion, and can leave a molecule unbound on those structures, which acts as a false barrier to its landing, so its kinetics means little for bulky precursors.", "network": "The steps were listed by rule: the loss of each ligand, the scissions of small fragments, chosen transfers of H and of ligands, and the ways to volatile products. A step outside that list may be faster. A metal complex or silane that any of our cycles doses is taken only in the pose in which it lands, even where a step makes it on the face. Some have a form that is lower by 0.2 to about 2 eV, so such a step can be far too slow. A larger ligand breaks down only by the one or two routes that a rough search with the learned potential PET-MAD found easiest, and takes H in one order. That choice matters: for one Ru precursor, adding other cycles' carbon fragments cut the growth 7 to 600 times, and the precursor's own deposition thousands of times. On a nitride the metal can also take one NH3, or a fragment of it, which may have fewer H as ligands leave. It keeps that while its other ligands leave in one assumed order. The metal and its N then join a nitride as at a kink, bare or with one adsorbed O, or in the further run with one halogen, and nitrides can grow in every run. No N bridges two adsorbed metal atoms, and the slab's own N can be bonded to, but leaves only by way of the solid. An amine or a hydrazine gives the metal N only by breaking on the face. For crowding, species with only N, H and the metal count as a co-reactant's, whichever reactant brought their N.", "rates": "Harmonic transition-state theory, on the adsorbates' own modes less a saddle's lowest, with those under 50 cm⁻¹ raised to that, and ideal gases with their full entropy. There's no tunnelling, and equivalent paths count once. Diffusion and a molecule's landing in its adsorbed state are assumed to have no barrier. An atom joins or leaves a solid, with no barrier, as a bare adatom. On a flat face a lone one usually lies well above the solid, so the last ligand may leave more easily at a real step or island. A metal atom can also do so with one of the face's O, as at a kink, and in a further run with one halogen. Either can give etching, which may or may not be real. Where DFT's layers of a compound film's own elements, or of Al or Zn, gather into islands, atoms also pass straight between those and the solids, which can speed etching as well as growth, though a step's values are a lone adatom's. Other atoms first have to leave theirs.", "simulation": "Our own mean-field rate equations, with 15 sites a nm² and nothing fitted to measurements, ran from the clean face for up to 100 cycles. Residues can go on building up for thousands, so even a growth that isn't marked as still changing may later fall, or stop. By-products never return, one with a metal, Si or B but no C or H leaves no faster than its vapour pressure in that functional allows (where it isn't also a reactant, and the calculated solids and 100 Pa of O2 can make it up; RPBE's is often many powers of ten above the others', and can give false etching), and the face keeps its structure. In a cycle, residues stay on top and block the face, and a solid that their chemical potentials favour is only noted. The precursor was also run by itself, on the steps that all its cycles on this face share, and once more with its metal's carbides, nitrides, oxides and phosphides free to grow and one atomic layer of the film within reach. Any carbon of its own can also become graphite, with no barrier, in a third such run, and in no other. In those three its own O, and its N except on a nitride, are crowded as its other fragments are. No other solid has a surface of its own, so the model can miss the growth of an oxide that ends a real window. The cycles ended sooner only where they repeated exactly, or were very slow to integrate. Any others are marked as still changing if their deposit varied by over 5% plus 0.005 atoms a nm² in the last 30, unless they swing. A swing's mean can depend on the time steps. The metal and each calculated compound of the film's two elements can grow, with no barrier to nucleation or to mixing, though a bare metal atom reaches a compound only through its pure solid, and one atomic layer of the earlier film can react in each cycle, or in the whole of a reactant's run by itself. Many windows rest on that depth. Bare foreign adatoms that are under 1e-20 a site name no solid, unless the face also holds islands of them, or bare carbon chains.", "crowding": "A fragment's binding weakens as in DFT's layers of it, or of one with the same two or more atoms other than H, and steeply beyond the densest, which a small cell can make too sharp for a large ligand. Any other, and NH3, is raised by the layer's spreading pressure times its van der Waals footprint, and if it's volatile by at most its binding. Any attraction in DFT's layers is left out, unless single atoms gather into islands. A gas with a calculated vapour pressure counts as volatile above 1e-4 Pa, a sharp switch that can itself start or stop the growth. Only this cycle's own layers lend their curves, so another cycle on this face may crowd the same fragment differently. A molecule that may lie on top of the layer takes almost no room, so one that evaporates slowly can pile up past a layer. A metal complex's saddle is raised as its reactants are, and any other by the mean of its two sides. There are no hydrogen bonds between unlike species, so NH3 and H2O are hindered too much. In 5678 of our rev-vdW-DF2 calculations of a fragment or a saddle in a layer of another, made after this rule was chosen, the mean rise was 0.52 eV, and 0.80 eV by this rule, whose mean error was 0.50 eV (77% of the rises' mean size). 40% of those layers were of O, CO, Cl or F, and 75% on pure metals. A full layer can jam, since a step's products need their whole size in it, which can give a false lack of growth. Growth can be very sensitive to those sizes: making one residue 7% smaller cut one cycle's a hundredfold, and giving fragments that differ only in H their own sizes, in place of one, moved some onsets by over 200 K, in several functionals alike. The model also assumes that H crowds only H, that bare metal atoms crowd only each other, that a co-reactant's own O, N, halogen, Si, B, Al or Zn species crowd only each other (but for O beside a halide or oxide precursor), and that all the rest crowd each other. In DFT's layers those groups do crowd each other. The assumption stands in for a real layer's defects and for reactions on top of it, so the groups' amounts can add up to more than a real face holds. One further run has a single group. Where a layer was calculated in two cells, and its lone fragment binds more strongly in the wider one than in the narrower, that gain is left out, as is any smaller repulsion."}, "checks_against_measurements": ["This model missed our pass mark against published processes (70% of each outcome right, and temperatures within 50 K, better than guessing their median and 75% in order). So did an earlier version, whose cases guided its changes. It ran at its own doses, on flat faces, and is fitted to no case, but wasn't built blind to any. Growth counted, self-limited or not, at any temperature that the paper tried, unless one foreign solid stayed favoured. The figures are rev-vdW-DF2's. Its new cases are too few for a pass. Of 6 processes that grew the metal, it grew it in 3, but all of those are just old cases with one more dose. In 6 that grew an oxide or a nitride, it grew no metal, but nothing else either. For 7 precursors, its temperatures of decomposition were a mean 219 K from the published ones (42% of the absolute temperature; +162 K with its sign), or 120 K (23%; +40 K) if their carbon can become graphite, against 85 K for guessing their median. Many of the published ones are only upper bounds, and one is disputed. On the old cases, which are no test of the changes, it grew the metal in 19 of the 24 that did (RPBE in 4, and rev-vdW-DF2 in 2 if every adsorbate crowds every other), and wrongly in 3 of the 11 that didn't. It was off by 78 K (16%; +58 K) in 18 lowest reported temperatures of growth, against 47 K for guessing, and by 267 K (50%; +255 K) in 8 of decomposition, or 126 K (24%; +37 K) with graphite, against 86 K. Temperatures outside 50 to 650 °C count as those ends, and without graphite 9 of the 15 precursors didn't decompose below 650 °C. Most of the processes that grew the metal burn the ligands of Ru, Rh or Ir, and none confirms the model's growth from a chloride, or of a silicide or an aluminide.", "The model also missed our pass mark on published processes for Co, Cu, Ni, Pt, W and four nitrides, with no silicide or aluminide among them. They were listed beforehand, but the model was then changed after runs on closely related cycles, and a few weren't calculated. In rev-vdW-DF2 it grew the metal in 13 of 15 that did (7 if every adsorbate crowds every other, and 4 in RPBE), though two of those were only a Cu precursor's own decomposition. The count stayed at 13 until more of nitrogen's steps were added, which made it 14, but that came after these results had been seen, so the gain is no test. It grew the metal in just 2 of 12 more that had been set aside as poorer tests. It grew a conducting nitride in 2 of 10 that did, and only from 450 °C. Of 28 that gave an oxide, another nitride or nothing, it wrongly grew the conductor in 11 (4 with that crowding), and nothing in 14. With O₂ or O₃ as the only co-reactant, all 12 processes of Co, Cu, Ni and W really gave oxides, but it gave the metal in 7. It was off by a mean 122 K (23% of the absolute temperature; +89 K with its sign) in 11 lowest reported temperatures of growth, most of all on the nitrides, against 79 K for guessing their median. In 11 temperatures of decomposition, many only bounds and none on Cu or Ni, it was off by 264 K (51%; +264 K), or 135 K (26%; +84 K) with graphite, against 66 K. Those figures count as 650 °C the 2 that didn't grow below that, and the 7 that didn't decompose (1 with graphite).", "Against the tabulated enthalpies of 26 whole reactions of 12 precursors (halides, carbonyls and RuO₄), for each molecule of precursor, the mean absolute error was 1.57 eV (47% of the mean size) in rev-vdW-DF2, 1.59 (47%) in r²SCAN+rVV10, 1.94 (57%) in optB88-vdW and 1.76 (52%) in RPBE. Every one was too far uphill in every method, so the methods' spread doesn't show this error. VASP repeated three of them in all but RPBE, and was a further 0.05 to 0.36 eV uphill (2% to 13% of the error). In rev-vdW-DF2, 93 differences between them of over 0.3 eV (5.1 on average) were 15% off, and 95% had the right sign. So rev-vdW-DF2 missed our pass mark (0.5 eV and 15%). For 3 that burn two precursors' ligands, the mean absolute error was 5.53 eV (8.9% of the mean size) in rev-vdW-DF2, 4.46 (7.1%) in r²SCAN+rVV10, 5.67 (9.1%) in optB88-vdW and 4.88 (7.8%) in RPBE. So rev-vdW-DF2 missed our pass mark (the same).", "Against 15 barriers of small molecules on Ru, Rh, Ir and NiAl, derived from measurements (three are those of functionals that match molecular beams, one of them RPBE), the mean absolute error was 0.41 eV (46% of the mean size) in rev-vdW-DF2, 0.50 (55%) in r²SCAN+rVV10, 0.35 (39%) in optB88-vdW and 0.16 (18%) in RPBE. On average rev-vdW-DF2 put the 7 from the gas 0.56 eV (77%) too low, the 5 splittings on the surface 0.29 eV (31%) too low and the 3 recombinations 0.28 eV (22%) too high. In rev-vdW-DF2, 29 differences between them of over 0.2 eV (0.87 on average) were 58% off, and 86% had the right sign. So rev-vdW-DF2 missed our pass mark (0.2 eV and 25%, with differences under 50% off and 85% right in sign). RPBE met it. Trends between faces are barely tested. No measured case had a halogen, a precursor or a large ligand, or was on Mo or a silicide.", "Against 9 binding energies of H, O and small molecules on Ru, Rh and Ir, derived from measurements, the mean absolute error was 0.33 eV (29% of the mean size) in rev-vdW-DF2, 0.49 (43%) in r²SCAN+rVV10, 0.33 (29%) in optB88-vdW and 0.29 (25%) in RPBE. In rev-vdW-DF2, all of them were too strong. RPBE's error is mostly that of NH₃ and two alkanes, which it binds too weakly or not at all. In rev-vdW-DF2, 7 differences between them of over 0.2 eV (0.61 on average) were 25% off, and 100% had the right sign. So rev-vdW-DF2 missed our pass mark (0.2 eV and 25%, with differences under 50% off and 85% right in sign). Trends between faces are barely tested. No measured case had a halogen, a precursor or a large ligand, or was on Mo or a compound."], "this_network": {"fragments": 96, "steps": {"with a saddle": 156, "with no saddle on their lowest proposed path": 4, "with an estimated top": 4, "dropped, since a fragment of theirs falls apart by itself": 2}, "layers": 19}, "how_steps_are_given": "Each functional's list is the reaction energy and the barrier (electronic, in eV), and log10 of the rate constant per second at 200, 300 and 400 °C. All are for the bare face, and count from reactants that lie apart, so crowding changes them. A rate is the constant times each reactant's coverage, and a landing's is for one site at its dose's pressure. The bonds and the prefactor are rev-vdW-DF2's, and the prefactor goes with the electronic barrier at 300 °C. The lists of fastest steps rank only scissions, chosen transfers and desorption, and not additions or most other reverse steps, which may be faster.", "cycle": {"simulation": "rev-vdW-DF2's at 500 °C", "outcome": "self-limited growth; a dose converts or removes nearly all of the main solid within reach, so the amounts may depend on that assumed depth", "its last cycle's balance for each Ta atom, to two figures, without traces but with side reactions, which an endless supply of gas can make huge": "TaCp(CO)4(g) + 1.2e+07 N2H4(g) → 0.008 Ta5N6(s) + 0.95 TaN(s) + 0.27 CpH(g) + 0.73 CH3CCH(g) + 0.73 C2H2(g) + 4 CO(g) + 2.5e+07 H2(g) + 1.2e+07 N2(g) + 120 NH3(g)", "route": "One closed route along that cycle's net flows, for one unit of TaN. Others run beside it, so its net reaction needn't be the balance.", "net": {"reaction": "TaCp(CO)4(g) + 1/2 N2H4(g) → TaN(s) + CpH(g) + 4 CO(g) + 1/2 H2(g)", "electronic energy, and free energy at 200, 300 and 400 °C with each gas at 1 bar, in eV": {"rev-vdW-DF2": [1.29, -1.75, -2.3, -2.84], "r²SCAN+rVV10": [1.35, -1.69, -2.24, -2.78], "optB88-vdW": [1.16, -1.88, -2.43, -2.98], "RPBE": [1.2, -1.84, -2.39, -2.94]}, "agreement": "The functionals agree on the sign at 300 °C, where they differ by up to 0.19 eV, or 8% of its mean size."}, "doses": [{"dose": "TaCp(CO)4", "sum": "TaCp(CO)4(g) → Ta(cyclo[CCHCHCHCH])* + 4 CO(g) + 1/2 H2(g)", "steps": [{"step": "TaCp(CO)4(g) → TaCp(CO)4*", "rev-vdW-DF2": [-3.77, 0.0, 3.6, 3.6, 3.6], "r²SCAN+rVV10": [-4.39, 0.0, 3.6, 3.6, 3.6], "optB88-vdW": [-3.9, 0.0, 3.6, 3.6, 3.6], "RPBE": [-1.18, 0.0, 3.6, 3.6, 3.6]}, {"step": "TaCp(CO)4* → TaCp(CO)3* + CO*", "rev-vdW-DF2": [-2.38, 0.51, 8.3, 9.3, 10.0], "r²SCAN+rVV10": [-2.57, 0.6, 7.4, 8.6, 9.4], "optB88-vdW": [-2.19, 0.46, 8.8, 9.8, 10.4], "RPBE": [-1.7, 0.33, 10.3, 11.0, 11.4], "bonds_at_the_saddle": "Ta–C 2.82 Å", "log10_prefactor": 13.8}, {"step": "TaCp(CO)3* → TaCp(CO)2* + CO*", "rev-vdW-DF2": [-0.35, 10.4, 10.9, 11.3], "r²SCAN+rVV10": [-0.3, 0.37, 8.9, 9.6, 10.2], "optB88-vdW": [-0.37, 0.24, 10.4, 10.9, 11.2], "RPBE": [-0.55, 0.11, 11.7, 11.9, 12.1], "bonds_at_the_saddle": "Ta–C 3.56 Å", "log10_prefactor": 12.9}, {"step": "TaCp(CO)2* → TaCp(CO)* + CO*", "rev-vdW-DF2": [-0.47, 0.04, 12.3, 12.4, 12.4], "r²SCAN+rVV10": [-0.52, 0.07, 12.0, 12.1, 12.2], "optB88-vdW": [-0.46, 0.04, 12.4, 12.4, 12.5], "RPBE": [-0.33, 0.0, 12.9, 12.9, 12.9], "bonds_at_the_saddle": "Ta–C 2.68 Å", "log10_prefactor": 12.8}, {"step": "CO* → CO(g)", "times": "4", "rev-vdW-DF2": [1.96, 1.96, -3.5, 0.1, 2.5], "r²SCAN+rVV10": [2.15, 2.15, -5.5, -1.6, 1.1], "optB88-vdW": [1.94, 1.94, -3.2, 0.3, 2.7], "RPBE": [1.22, 1.22, 4.4, 6.6, 8.1], "log10_prefactor": 17.3}, {"step": "TaCpN(CO)* → TaCpN* + CO*", "rev-vdW-DF2": [0.02, 0.59, 6.9, 7.9, 8.7], "r²SCAN+rVV10": [0.11, 0.68, 5.9, 7.2, 8.0], "optB88-vdW": [0.07, 0.56, 7.2, 8.2, 8.9], "RPBE": [0.26, 0.6, 6.7, 7.8, 8.6], "bonds_at_the_saddle": "Ta–C 3.38 Å", "log10_prefactor": 13.1}, {"step": "TaCpN* → Ta(Cp)* + N*", "rev-vdW-DF2": [0.71, 1.06, 1.7, 3.6, 5.0], "r²SCAN+rVV10": [0.7, 1.09, 1.4, 3.4, 4.8], "optB88-vdW": [0.66, 1.0, 2.4, 4.2, 5.5], "RPBE": [0.54, 0.93, 3.1, 4.8, 6.0], "bonds_at_the_saddle": "Ta–N 3.50 Å", "log10_prefactor": 13.0}, {"step": "TaCp(CO)* + N* → TaCpN(CO)*", "note": "Its lowest proposed path had no saddle. Any further barrier is the height of a pose on that path over the lowest one.", "rev-vdW-DF2": [0.34, 0.34, 9.3, 10.1, 10.6], "r²SCAN+rVV10": [0.33, 0.33, 9.5, 10.2, 10.7], "optB88-vdW": [0.36, 0.36, 9.1, 9.9, 10.5], "RPBE": [0.33, 0.33, 8.9, 9.5, 9.8], "log10_prefactor": 13.1}, {"step": "Ta(Cp)* → Ta(cyclo[CCHCHCHCH])* + H*", "rev-vdW-DF2": [-0.44, 0.62, 7.0, 8.0, 8.7], "r²SCAN+rVV10": [-0.5, 0.66, 6.6, 7.7, 8.4], "optB88-vdW": [-0.4, 0.68, 6.4, 7.5, 8.3], "RPBE": [-0.2, 0.75, 5.7, 6.9, 7.7], "bonds_at_the_saddle": "C–H 1.51 Å", "log10_prefactor": 13.5}, {"step": "2 H* → H2(g)", "times": "1/2", "note": "No minimum was found for H2*, whose pieces stand for it.", "rev-vdW-DF2": [1.92, 1.92, -4.5, -1.0, 1.4], "r²SCAN+rVV10": [2.09, 2.09, -6.3, -2.5, 0.2], "optB88-vdW": [1.9, 1.9, -4.3, -0.9, 1.6], "RPBE": [1.61, 1.61, -1.2, 1.7, 3.8], "log10_prefactor": 15.9}]}, {"dose": "N2H4", "sum": "Ta(cyclo[CCHCHCHCH])* + 1/2 N2H4(g) → TaN(s) + CpH(g)", "steps": [{"step": "Ta(cyclo[CCHCHCHCH])* → Ta* + cyclo[CCHCHCHCH]*", "rev-vdW-DF2": [0.98, 2.51, -12.8, -8.2, -4.9], "r²SCAN+rVV10": [1.06, 2.64, -14.2, -9.4, -5.9], "optB88-vdW": [0.93, 2.4, -11.6, -7.2, -4.1], "RPBE": [1.26, 2.61, -13.9, -9.1, -5.7], "bonds_at_the_saddle": "Ta–C 3.62 Å", "log10_prefactor": 13.9}, {"step": "N2H4(g) → N2H4*", "times": "1/2", "rev-vdW-DF2": [-2.03, 0.0, 5.2, 5.1, 5.1], "r²SCAN+rVV10": [-2.23, 0.0, 5.2, 5.1, 5.1], "optB88-vdW": [-2.05, 0.0, 5.2, 5.1, 5.1], "RPBE": [-1.17, 0.0, 5.2, 5.1, 5.1]}, {"step": "N2H4* → NH2NH* + H*", "times": "1/2", "rev-vdW-DF2": [-1.47, 0.51, 9.4, 10.1, 10.6], "r²SCAN+rVV10": [-1.53, 0.54, 9.2, 9.9, 10.4], "optB88-vdW": [-1.49, 0.53, 9.2, 9.9, 10.4], "RPBE": [-1.29, 0.5, 9.6, 10.3, 10.7], "bonds_at_the_saddle": "N–H 1.31 Å", "log10_prefactor": 14.6}, {"step": "NH2NH* → NH2N* + H*", "times": "1/2", "rev-vdW-DF2": [-0.8, 0.87, 5.4, 6.8, 7.7], "r²SCAN+rVV10": [-0.84, 0.91, 5.0, 6.4, 7.4], "optB88-vdW": [-0.84, 0.89, 5.3, 6.7, 7.6], "RPBE": [-0.87, 0.81, 6.1, 7.3, 8.2], "bonds_at_the_saddle": "N–H 1.39 Å", "log10_prefactor": 14.4}, {"step": "NH2N* → NH2* + N*", "times": "1/2", "rev-vdW-DF2": [-2.18, 0.4, 9.6, 10.3, 10.8], "r²SCAN+rVV10": [-2.32, 0.49, 8.6, 9.5, 10.1], "optB88-vdW": [-2.29, 0.36, 10.0, 10.6, 11.1], "RPBE": [-2.16, 0.39, 9.8, 10.4, 10.9], "bonds_at_the_saddle": "N–N 1.83 Å", "log10_prefactor": 13.8}, {"step": "NH2* → NH* + H*", "times": "1/2", "rev-vdW-DF2": [-0.64, 1.0, 4.3, 5.8, 6.9], "r²SCAN+rVV10": [-0.66, 1.03, 3.9, 5.5, 6.7], "optB88-vdW": [-0.66, 1.06, 3.6, 5.3, 6.5], "RPBE": [-0.55, 1.1, 3.2, 4.9, 6.2], "bonds_at_the_saddle": "N–H 1.44 Å", "log10_prefactor": 14.6}, {"step": "Ta* → Ta(s)", "reaction_energy_eV": {"rev-vdW-DF2": -1.59, "r²SCAN+rVV10": -1.78, "optB88-vdW": -1.56, "RPBE": -1.72}}, {"step": "cyclo[CCHCHCHCH]* + H* → (Cp)*", "rev-vdW-DF2": [0.78, 1.57, -2.3, 0.5, 2.4], "r²SCAN+rVV10": [0.8, 1.63, -3.0, -0.1, 2.0], "optB88-vdW": [0.82, 1.6, -2.6, 0.2, 2.3], "RPBE": [0.88, 1.7, -3.7, -0.6, 1.5], "bonds_at_the_saddle": "C–H 1.72 Å", "log10_prefactor": 14.3}, {"step": "(Cp)* + H* → CpH*", "rev-vdW-DF2": [0.63, 1.95, -7.3, -3.6, -1.1], "r²SCAN+rVV10": [0.66, 2.04, -8.3, -4.5, -1.8], "optB88-vdW": [0.62, 1.92, -7.0, -3.4, -0.9], "RPBE": [0.47, 1.82, -5.9, -2.5, -0.1], "bonds_at_the_saddle": "C–H 1.52 Å", "log10_prefactor": 13.5}, {"step": "CpH* → CpH(g)", "rev-vdW-DF2": [2.67, 2.67, -9.7, -4.8, -1.3], "r²SCAN+rVV10": [3.07, 3.07, -13.9, -8.2, -4.3], "optB88-vdW": [2.64, 2.64, -9.3, -4.4, -1.1], "RPBE": [1.21, 1.21, 5.9, 8.1, 9.6], "log10_prefactor": 18.7}, {"step": "3/5 Ta(s) + N* → 1/5 Ta3N5(s)", "times": "5/3", "reaction_energy_eV": {"rev-vdW-DF2": -0.31, "r²SCAN+rVV10": -0.41, "optB88-vdW": -0.35, "RPBE": -0.19}}, {"step": "1/2 Ta3N5(s) → 3/2 TaN(s) + N*", "times": "2/3", "reaction_energy_eV": {"rev-vdW-DF2": -0.84, "r²SCAN+rVV10": -0.72, "optB88-vdW": -0.7, "RPBE": -0.65}}, {"step": "TaCp(NH)* → TaCpN* + H*", "times": "1/2", "rev-vdW-DF2": [-0.71, 0.69, 6.7, 7.8, 8.6], "r²SCAN+rVV10": [-0.71, 0.75, 6.2, 7.4, 8.2], "optB88-vdW": [-0.73, 0.71, 6.5, 7.7, 8.5], "RPBE": [-0.65, 0.69, 6.8, 7.9, 8.7], "bonds_at_the_saddle": "N–H 1.39 Å", "log10_prefactor": 13.9}, {"step": "TaCpN* → Ta(Cp)* + N*", "times": "1/2", "values": "as above"}, {"step": "Ta(Cp)* + NH* → TaCp(NH)*", "times": "1/2", "note": "Its lowest proposed path had no saddle. Any further barrier is the height of a pose on that path over the lowest one.", "rev-vdW-DF2": [-0.04, 0.47, 8.2, 9.2, 9.9], "r²SCAN+rVV10": [-0.02, 0.5, 7.9, 8.9, 9.6], "optB88-vdW": [0.0, 0.45, 8.4, 9.3, 10.0], "RPBE": [0.09, 0.5, 7.9, 8.9, 9.6], "log10_prefactor": 13.3}]}]}, "competing_reactions": {"fastest_steps_of_each_reactant_and_ligand": {"TaCp(CO)4*": [{"step": "TaCp(CO)4* → Ta(CO)4* + (Cp)*", "rev-vdW-DF2": [-2.02, 0.31, 9.7, 10.3, 10.8], "r²SCAN+rVV10": [-2.11, 0.34, 9.4, 10.1, 10.5], "optB88-vdW": [-1.85, 0.33, 9.6, 10.2, 10.7], "RPBE": [-1.65, 0.39, 8.9, 9.7, 10.2], "bonds_at_the_saddle": "Ta–C 2.78 Å", "log10_prefactor": 13.1}, {"step": "TaCp(CO)4* → TaCp(CO)3* + CO*", "values": "as above"}, {"step": "TaCp(CO)4* → Ta(cyclo[CCHCHCHCH])(CO)4* + H*", "rev-vdW-DF2": [-1.45, 0.65, 7.4, 8.5, 9.2], "r²SCAN+rVV10": [-1.47, 0.75, 6.3, 7.6, 8.5], "optB88-vdW": [-1.33, 0.71, 6.7, 7.9, 8.8], "RPBE": [-1.0, 0.52, 8.8, 9.6, 10.2], "bonds_at_the_saddle": "C–H 1.40 Å", "log10_prefactor": 14.2}, {"step": "TaCp(CO)4* → TaCp(CO)4(g)", "rev-vdW-DF2": [3.77, 3.77, -20.4, -13.4, -8.4], "r²SCAN+rVV10": [4.39, 4.39, -27.1, -18.9, -13.1], "optB88-vdW": [3.9, 3.9, -21.9, -14.6, -9.5], "RPBE": [1.18, 1.18, 7.1, 9.3, 10.9], "log10_prefactor": 19.7}], "N2H4*": [{"step": "N2H4* → 2 NH2*", "rev-vdW-DF2": [-3.77, 0.27, 11.2, 11.5, 11.8], "r²SCAN+rVV10": [-4.01, 0.33, 10.5, 11.0, 11.4], "optB88-vdW": [-3.88, 0.24, 11.5, 11.8, 12.1], "RPBE": [-3.75, 0.28, 11.0, 11.5, 11.8], "bonds_at_the_saddle": "N–N 1.72 Å", "log10_prefactor": 13.9}, {"step": "N2H4* → NH2NH* + H*", "values": "as above"}, {"step": "N2H4* → N2H4(g)", "rev-vdW-DF2": [2.03, 2.03, -3.4, 0.2, 2.7], "r²SCAN+rVV10": [2.23, 2.23, -5.5, -1.5, 1.2], "optB88-vdW": [2.05, 2.05, -3.6, 0.0, 2.5], "RPBE": [1.17, 1.17, 5.8, 7.8, 9.2], "log10_prefactor": 18.1}], "(Cp)*": [{"step": "(Cp)* → cyclo[CCHCHCHCH]* + H*", "rev-vdW-DF2": [-0.78, 0.79, 6.0, 7.3, 8.2], "r²SCAN+rVV10": [-0.8, 0.83, 5.5, 6.9, 7.9], "optB88-vdW": [-0.82, 0.78, 6.1, 7.3, 8.2], "RPBE": [-0.88, 0.81, 5.7, 7.1, 8.0], "bonds_at_the_saddle": "C–H 1.72 Å", "log10_prefactor": 14.2}], "CO*": [{"step": "CO* → C* + O*", "rev-vdW-DF2": [-1.32, 0.71, 5.7, 7.0, 7.9], "r²SCAN+rVV10": [-1.44, 0.67, 6.1, 7.4, 8.2], "optB88-vdW": [-1.43, 0.67, 6.2, 7.4, 8.3], "RPBE": [-1.41, 0.77, 5.1, 6.5, 7.5], "bonds_at_the_saddle": "C–O 2.11 Å", "log10_prefactor": 13.3}, {"step": "CO* → CO(g)", "values": "as above"}]}, "the_precursor_alone": {"about": "One dose and purge of the precursor on the clean face at 400 °C, in rev-vdW-DF2's simulation.", "gases_given_off_less_taken_up_per_nm2": {"CO(g)": 14, "TaCp(CO)4(g)": -3.6, "H2(g)": 2.3, "CO2(g)": 0.051}, "left_on_each_nm2": {"Ta(cyclo[CCHCHCHCH])*": 3.2, "CHCC*": 0.63, "C2*": 0.19, "O*": 0.19, "H*": 0.054}, "one_of_its_routes": "TaCp(CO)4(g) → Ta(cyclo[CCHCHCHCH])* + 4 CO(g) + 1/2 H2(g)", "steps": [{"step": "TaCp(CO)4(g) → TaCp(CO)4*", "values": "as above"}, {"step": "TaCp(CO)4* → Ta(CO)4* + (Cp)*", "values": "as above"}, {"step": "Ta(CO)4* → Ta(CO)3* + CO*", "rev-vdW-DF2": [-0.62, 0.35, 8.8, 9.4, 9.8], "r²SCAN+rVV10": [-0.73, 0.4, 8.2, 8.9, 9.4], "optB88-vdW": [-0.55, 0.37, 8.6, 9.2, 9.7], "RPBE": [-0.18, 0.48, 7.4, 8.2, 8.8], "bonds_at_the_saddle": "Ta–C 2.67 Å", "log10_prefactor": 12.5}, {"step": "Ta(CO)3* → Ta(CO)2* + CO*", "rev-vdW-DF2": [-0.09, 0.35, 8.7, 9.4, 9.8], "r²SCAN+rVV10": [-0.18, 0.39, 8.3, 9.0, 9.5], "optB88-vdW": [-0.05, 0.36, 8.7, 9.3, 9.8], "RPBE": [0.33, 0.44, 7.7, 8.5, 9.1], "bonds_at_the_saddle": "Ta–C 2.97 Å", "log10_prefactor": 12.4}, {"step": "Ta(CO)2* + (Cp)* → TaCp(CO)2*", "rev-vdW-DF2": [0.0, 1.12, 1.8, 4.0, 5.5], "r²SCAN+rVV10": [0.16, 1.34, -0.5, 2.0, 3.8], "optB88-vdW": [-0.1, 0.97, 3.4, 5.3, 6.6], "RPBE": [-0.74, 0.58, 7.6, 8.7, 9.5], "bonds_at_the_saddle": "Ta–C 2.64 Å", "log10_prefactor": 13.8}, {"step": "TaCp(CO)2* → TaCp(CO)* + CO*", "values": "as above"}, {"step": "TaCp(CO)* → Ta(Cp)* + CO*", "rev-vdW-DF2": [1.08, 1.4, -1.1, 1.5, 3.3], "r²SCAN+rVV10": [1.14, 1.56, -2.8, 0.1, 2.1], "optB88-vdW": [1.09, 1.36, -0.6, 1.9, 3.6], "RPBE": [1.13, 1.26, 0.4, 2.7, 4.3], "bonds_at_the_saddle": "Ta–O 2.86 Å", "log10_prefactor": 13.8}, {"step": "Ta(Cp)* → Ta(cyclo[CCHCHCHCH])* + H*", "values": "as above"}, {"step": "CO* → CO(g)", "times": "4", "values": "as above"}, {"step": "2 H* → H2(g)", "times": "1/2", "values": "as above"}]}, "by_thermodynamics": {"about": "Each reactant's most favourable overall reaction by itself or with the film, whatever its rate, among the calculated solids and this network's gases, by rev-vdW-DF2's free energy at 300 °C.", "TaCp(CO)4": {"reaction": "18/5 TaN(s) + TaCp(CO)4(g) → 4/5 Ta2O5(s) + 3/5 Ta5N6(s) + 31/4 C(s) + 5/4 CH4(g)", "electronic energy, and free energy at 200, 300 and 400 °C with each gas at 1 bar, in eV": {"rev-vdW-DF2": [-11.16, -10.56, -10.43, -10.29], "r²SCAN+rVV10": [-12.06, -11.46, -11.33, -11.19], "optB88-vdW": [-11.65, -11.06, -10.92, -10.78], "RPBE": [-8.69, -8.1, -7.96, -7.82]}, "agreement": "The functionals agree on the sign at 300 °C, where they differ by up to 3.37 eV, or 33% of its mean size."}, "N2H4": {"reaction": "10 TaN(s) + N2H4(g) → 2 Ta5N6(s) + 2 H2(g)", "electronic energy, and free energy at 200, 300 and 400 °C with each gas at 1 bar, in eV": {"rev-vdW-DF2": [-1.92, -3.01, -3.12, -3.24], "r²SCAN+rVV10": [-1.81, -2.9, -3.02, -3.14], "optB88-vdW": [-2.19, -3.28, -3.4, -3.52], "RPBE": [-1.18, -2.27, -2.39, -2.51]}, "agreement": "The functionals agree on the sign at 300 °C, where they differ by up to 1.01 eV, or 34% of its mean size."}}, "decomposition_in_the_gas": {"method": "Single points in Gaussian bases in our DFT code, on PBE0-D3(BJ) structures, for the single steps that a search with the learned potential OrbMol-v2 found likeliest. Saddles have transition-state theory's rates, and bonds that break without one a ceiling, from rejoining at every collision. The rates are for 10 Pa of the vapour in 100 Pa of N2, and are forward ones alone, so less is lost where the products rejoin. Surfaces, chains and routes of several steps aren't counted, and can be far faster. Against 5 measured rates of silanes' and aluminium alkyls' eliminations at high pressure, the rates were off by a mean factor of 18.1 in ωB97M-V, 19.8 in PBE0-D3(BJ) and 86.0 in r²SCAN-D4. As free-energy barriers, in ωB97M-V, 8 differences between them of over 0.2 eV (0.68 on average) were 29% off, and 100% had the right sign. So ωB97M-V missed our pass mark (tenfold, with differences under 50% off and 85% right in sign). No transition metal's rate was checked, nor the slowing at low pressure. These rates aren't in the simulation.", "TaCp(CO)4": {"fastest_at_400_°C": "TaCp(CO)4 → TaCp(CO)3 + CO", "doubts": ["Some of these results are doubtful; see the notes after them."], "log10 of a ceiling on the calculated channels' forward rate per second at 200, 300 and 400 °C": {"ωB97M-V": [-0.8, 2.6, 4.9], "PBE0-D3(BJ)": [-5.3, -1.1, 1.8], "r²SCAN-D4": [-6.6, -2.2, 0.9], "ωB97M(2)": [-4.7, -0.6, 2.2], "CCSD(T)": [-3.4, 0.5, 3.1]}, "notes_on_the_results": {"doubts": ["The fastest channel, TaCp(CO)4 → TaCp(CO)3 + CO, needs a change of spin, so its real rate may be lower by many powers of ten."]}}, "N2H4": {"fastest_at_400_°C": "N2H4 → 2 NH2", "doubts": ["The total lacks N2H4 → NHNH + H2, which has no rate but may be faster."], "log10 of a ceiling on the calculated channels' forward rate per second at 200, 300 and 400 °C": {"ωB97M-V": [-16.7, -11.6, -8.0], "PBE0-D3(BJ)": [-16.1, -11.1, -7.6], "r²SCAN-D4": [-13.5, -9.0, -5.9], "ωB97M(2)": [-16.8, -11.7, -8.1], "CCSD(T)": [-15.6, -10.7, -7.3]}}}}, "simulated_growth": {"about": "Simulated every 25 °C. Growth is the metal's atoms a nm² in the last cycle, and counts from 0.15. It's unlimited, as in chemical vapour deposition, if it's over 30 or if a dose of the precursor by itself still deposits over a quarter as much after 200 to 1,900 s of it, on the shared steps, which lack any traps or routes that this cycle's add. That deposit may then still be changing, by tenfold or more. What one reactant deposits otherwise is named at about that share, and etching is a net loss of the metal. Such rates assume an endless supply of gas. Self-limited growth needn't be saturated, since the cycle may clear the residues that stop a reactant by itself. A window is where growth is self-limited, the metal's share of the deposit is within 9 at.% of the film's, the precursor doesn't go on depositing with its residues, and no foreign solid is named. One is named only if it's favoured at the end of every dose (in unlimited growth, of the precursor's), among the elements and the incomplete set of compounds, nearly all binary, that were calculated. The face also has to hold over one atom a nm² of each of its foreign elements, even if only in whole ligands, so a solid may be favoured within a window too. Of several, the one that gains most for each of its atoms is named, though another may be more stable. Where the cycles swing, and no solid passes that test in all of them, one that passes it in over half of them is named. All four functionals put every checked deposition from a halide, a carbonyl or RuO4 too far uphill, by about half of its enthalpy's mean size, so a lack of growth, or etching, may be false even where they agree.", "doubt": "On a nitride the model has only some of the states through which a real cycle may run, and the metal has to lose its halogens and organic ligands before it joins the film. That can decide the outcome, so a lack of growth may be false. As the precursor lands, a ligand already lets go of much of its hold on the metal, so its binding includes that, and its first barriers aren't those of the whole molecule. Whether a search finds such a form is partly chance, and can make similar precursors' binding differ by over 2 eV. The precursor's carbon has no sink in the model's main runs, so any that stays shuts the face, and limits the growth by assumption. A lack of deposition by the precursor alone, or a window's upper end, is therefore no sign that it's stable. In the other limit, if its carbon can also become graphite with no barrier, which may be too easy, the precursor alone first goes on depositing at 600 °C in rev-vdW-DF2. Only bare C atoms and chains become graphite, so any other fragments can jam the face, and delay that by over 100 K. In rev-vdW-DF2 at 375 to 400 °C a dose converts or removes nearly all of the main solid in the one layer within reach, so with a deeper reach it might go on.", "rev-vdW-DF2": {"outcomes": {"50 to 225 °C": "no growth of TaN, with solid C favoured", "250 to 350 °C": "no growth of TaN", "375 to 475 °C": "no growth of TaN; a dose converts or removes nearly all of the main solid within reach, so the amounts may depend on that assumed depth", "500 to 525 °C": "self-limited growth; a dose converts or removes nearly all of the main solid within reach, so the amounts may depend on that assumed depth", "550 °C": "self-limited growth, with solid C favoured; a dose converts or removes nearly all of the main solid within reach, so the amounts may depend on that assumed depth", "575 to 650 °C": "self-limited growth; a dose converts or removes nearly all of the main solid within reach, so the amounts may depend on that assumed depth"}, "°C": [100, 150, 200, 250, 300, 350, 400], "Ta in a cycle": [0, 0, 0, 0, 0, 0, 0], "N in a cycle": [0, 0, 0, 0, 0, 0, 0], "Ta from the precursor alone, with no sink for its carbon": [0, 0, 0, 0, 0, 0, 0], "Ta from the precursor alone, if its residues can form solids, and its carbon graphite, with no barrier": [0, 0, 0, 0, 0.0087, 0, 0], "C left in broken ligands by its first dose": [0.2, 1.2, 2.3, 2.4, 3.3, 13, 18], "at_400_°C_where_the_cycles_give_no_growth": {"left_on_each_nm2": {"Ta(cyclo[CCHCHCHCH])*": 4.0, "N*": 3.6, "H*": 0.067, "TaCpN*": 0.053}, "most_limiting_step": "Ta(cyclo[CCHCHCHCH])* → Ta* + cyclo[CCHCHCHCH]*, in the dose and purge of N2H4. Its barrier on the bare face is 2.51 eV. Made ten times faster both ways, it raises the growth a few cycles later from 0.00098 to 0.0095, the most of 38 tried that pile up no residue. Over the last 20 of 200 more cycles the mean growth is 0.01 with that haste, and 0.00098 without. It makes a bare adatom, which real growth may not need."}}, "r²SCAN+rVV10": {"outcomes": {"50 to 225 °C": "no growth of TaN, with solid C favoured", "250 to 425 °C": "no growth of TaN", "450 to 525 °C": "no growth of TaN; a dose converts or removes nearly all of the main solid within reach, so the amounts may depend on that assumed depth", "550 to 650 °C": "self-limited growth; a dose converts or removes nearly all of the main solid within reach, so the amounts may depend on that assumed depth"}, "°C": [100, 150, 200, 250, 300, 350, 400], "Ta in a cycle": [0, 0, 0, 0, 0, 0, 0], "N in a cycle": [0, 0, 0, 0, 0, 0, 0], "Ta from the precursor alone, with no sink for its carbon": [0, 0, 0, 0, 0, 0, 0], "Ta from the precursor alone, if its residues can form solids, and its carbon graphite, with no barrier": [0, 0, 0, 0, 0, 0, 0], "still_changing_in_the_last_cycle": "200 °C", "C left in broken ligands by its first dose": [0.32, 1.4, 2.6, 2.8, 2.3, 6.4, 16], "at_400_°C_where_the_cycles_give_no_growth": {"left_on_each_nm2": {"Ta(cyclo[CCHCHCHCH])*": 3.6, "N*": 3.6, "H*": 0.78, "TaCpN*": 0.34}, "most_limiting_step": "The face is still slowly filling with C, of which the doses remove less than they bring."}}, "optB88-vdW": {"outcomes": {"50 to 100 °C": "no growth of TaN, with solid C favoured", "125 °C": "no growth of TaN, with solid Ta2O5 favoured", "150 to 250 °C": "no growth of TaN, with solid C favoured", "275 to 400 °C": "no growth of TaN", "425 to 450 °C": "no growth of TaN; a dose converts or removes nearly all of the main solid within reach, so the amounts may depend on that assumed depth", "475 to 500 °C": "self-limited growth; a dose converts or removes nearly all of the main solid within reach, so the amounts may depend on that assumed depth", "525 to 575 °C": "self-limited growth, with solid C favoured; a dose converts or removes nearly all of the main solid within reach, so the amounts may depend on that assumed depth", "600 to 650 °C": "self-limited growth; a dose converts or removes nearly all of the main solid within reach, so the amounts may depend on that assumed depth"}, "°C": [100, 150, 200, 250, 300, 350, 400], "Ta in a cycle": [0, 0, 0, 0, 0, 0, 0.0054], "N in a cycle": [0, 0, 0, 0, 0, 0, 0.008], "Ta from the precursor alone, with no sink for its carbon": [0, 0, 0, 0, 0, 0, 0], "Ta from the precursor alone, if its residues can form solids, and its carbon graphite, with no barrier": [0, 0, 0, 0, 0, 0, 0], "where_the_layer_swings_from_cycle_to_cycle_so_that_the_last_ones'_mean_is_given": "575 to 600 °C", "C left in broken ligands by its first dose": [0.45, 1.4, 2.0, 2.2, 6.6, 18, 20], "at_400_°C_where_the_cycles_give_no_growth": {"left_on_each_nm2": {"N*": 3.6, "Ta(cyclo[CCHCHCHCH])*": 3.5, "TaCpN*": 0.39}, "most_limiting_step": "Ta(cyclo[CCHCHCHCH])* → Ta* + cyclo[CCHCHCHCH]*, in the dose and purge of N2H4. Its barrier on the bare face is 2.40 eV. Made ten times faster both ways, it raises the growth a few cycles later from 0.0054 to 0.04, the most of 38 tried that pile up no residue. Over the last 20 of 200 more cycles the mean growth is 0.031 with that haste, and 0.0054 without. It makes a bare adatom, which real growth may not need."}}, "RPBE": {"outcomes": {"50 to 475 °C": "no growth of TaN, with solid C favoured", "500 to 525 °C": "no growth of TaN", "550 to 650 °C": "no growth of TaN; a dose converts or removes nearly all of the main solid within reach, so the amounts may depend on that assumed depth"}, "°C": [100, 150, 200, 250, 300, 350, 400], "Ta in a cycle": [0, 0, 0, 0, 0, 0, 0], "N in a cycle": [0, 0.0073, 0, 0, 0, 0, 0], "Ta from the precursor alone, with no sink for its carbon": [0, 0, 0, 0, 0, 0, 0], "Ta from the precursor alone, if its residues can form solids, and its carbon graphite, with no barrier": [0, 0, 0, 0, 0, 0, 0], "C left in broken ligands by its first dose": [0.47, 1.4, 4.5, 7.9, 9.7, 9.6], "at_400_°C_where_the_cycles_give_no_growth": {"left_on_each_nm2": {"N*": 3.6, "TaCpN*": 1.8, "C2*": 0.84, "CHCC*": 0.3}, "most_limiting_step": "The face is still slowly filling with C, of which the doses remove less than they bring."}}, "rev-vdW-DF2, if every adsorbate crowds every other": {"50 to 275 °C": "no growth of TaN, with solid C favoured", "300 to 325 °C": "no growth of TaN", "350 to 425 °C": "no growth of TaN, with solid TaC favoured", "450 to 500 °C": "no growth of TaN", "525 to 550 °C": "no growth of TaN, with solid C favoured", "575 to 600 °C": "self-limited growth, with solid C favoured; a dose converts or removes nearly all of the main solid within reach, so the amounts may depend on that assumed depth", "625 °C": "self-limited growth; a dose converts or removes nearly all of the main solid within reach, so the amounts may depend on that assumed depth", "650 °C": "self-limited growth, with solid TaC favoured; a dose converts or removes nearly all of the main solid within reach, so the amounts may depend on that assumed depth"}}, "one_simulated_cycle": {"about": "Cycle 7 of rev-vdW-DF2's simulation at 500 °C, on each nm². Only the largest amounts are given.", "doses": [{"dose": "TaCp(CO)4", "gases_given_off_less_taken_up": {"CO(g)": 1.0, "H2(g)": 0.32, "TaCp(CO)4(g)": -0.25, "N2(g)": 0.036}, "left_after_its_purge": {"Ta(cyclo[CCHCHCHCH])*": 3.8, "N*": 3.3, "CHCC*": 0.18, "C2*": 0.18}, "change_in_solids": {"TaN(s)": 0.13}}, {"dose": "N2H4", "gases_given_off_less_taken_up": {"H2(g)": 6200000, "N2H4(g)": -3100000, "N2(g)": 3100000, "NH3(g)": 30, "CH3CCH(g)": 0.18, "C2H2(g)": 0.18, "CpH(g)": 0.069}, "left_after_its_purge": {"Ta(cyclo[CCHCHCHCH])*": 3.7, "N*": 3.5, "CHCC*": 0.057, "C2*": 0.057}, "change_in_solids": {"TaN(s)": 0.11}}]}, "simulated_window_up_to_400_°C": {"rev-vdW-DF2": "none", "r²SCAN+rVV10": "none", "optB88-vdW": "none", "RPBE": "none", "agreement": "No functional has one.", "rev-vdW-DF2, if every adsorbate crowds every other": "none", "solids_within_a_cycle": "At 500 °C rev-vdW-DF2 favours solid C after TaCp(CO)4, by 0.65 eV an atom. The model keeps such atoms on top, for another dose to remove, so a real film may be less pure, or that solid."}}